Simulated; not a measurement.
{"formula": "ScMgPt2", "space_group": "Fm-3m", "property": "optical response and colour of a metal", "method": {"name": "r²SCAN", "program": "dft", "known_error": "In our tests on 21 metals, its reflectance near 633 nm missed the measured one by 4 percentage points in the median, but by 19 to 28 in copper, TiN and AuAl₂, and in an earlier test by 38 in VN."}, "notes": ["The spectrum is that of independent particles, without local fields or spin–orbit coupling. The free electrons' damping isn't calculated, but taken as 0.1 eV. The transitions between bands are smeared by 0.1 eV, and their lifetimes, which would smooth peaks and dips, are left out.", "A reflectance is a flat surface's at normal incidence, and the colour is that of its mirror reflection in daylight. They and ε are means over polarisations. The film is free-standing and has that mean ε, and the sunlight is AM1.5G. The sphere is far smaller than the wavelength, and a value for a range is a mean over photon energy.", "The lowest plasmon is taken as the first energy at which ε₁ rises through zero with an ε₂ under 2, or under 5 if that zero is sharp. The strongest peak of energy loss can lie far higher. Over 8 eV ε₁ often grazes zero, so the plasmon can be many eV wide, and another zero could have counted. Its energy hasn't been tested against measurement."], "structure": {"cell": {"a": 6.435}, "sites": [["Sc", "4a", 0, 0, 0], ["Mg", "4b", 0.5, 0.5, 0.5], ["Pt", "8c", 0.25, 0.25, 0.25]], "relaxed_in": "r²SCAN", "starting_structure": "a calculated one from the Open Quantum Materials Database"}, "values": {"unscreened_plasma_energy_of_free_electrons_eV": 7.56, "lowest_plasmon_eV": 11.65, "interband_onset_eV": null, "reflectance_percent": {"450 nm": 35, "550 nm": 63, "633 nm": 80, "650 nm": 82}, "permittivity_at_633_nm": {"ε1": -11, "ε2": 4.7}, "interband_ε2": {"0.5 eV": 73, "0.75 eV": 19, "1 eV": 7.5, "1.25 eV": 5.9, "1.5 eV": 6.2, "2 eV": 3.9, "3 eV": 5.8, "5 eV": 8.8}, "plasmonic_quality_−ε1/ε2_at_633_nm": 2.3, "colour_CIELAB": {"L*": 84, "a*": 5, "b*": 29, "C*": 29}, "sunlight_absorbed_by_an_opaque_piece_percent": 25, "daylight_through_a_10_nm_film_percent": 56, "absorption_of_a_small_sphere_in_water_um2_per_um3": {"400 to 700 nm": 36, "700 to 1350 nm": 2.0}, "mean_interband_ε2_from_800_to_2500_nm": 16}, "ground_state": {"method": "r²SCAN", "program": "dft", "energy_above_hull_meV_per_atom": 13, "magnetic_order": "none"}, "notes_on_the_results": {"notes": ["The mean ε₁ first rises through zero at 2.89 eV, but with an ε₂ of 6.1 that is too damped to count as a plasmon. The lowest zero that is sharp, or has little loss, is the plasmon at 11.65 eV.", "Up to 8 eV, the mean ε₂ of the transitions between bands has a local peak of 11 at 5.3 eV. It is already over 1 at 0.3 eV, the lowest energy that is looked at, so no onset is given. A clear window, in which it stays under 1 just above the plasmon, is looked for only where the plasmon lies under 5 eV.", "Between 0.5 and 5 eV, a small sphere of it in water absorbs with its most prominent peak at 2.39 eV, where its cross-section for each volume is 55 μm² per μm³ and ε is −3.6 + 4.7i. The sphere's plasmon needs ε₁ near −3.5 and a small ε₂.", "The remaining notes are on the crystal's structure and ground state.", "The crystal lies 13 meV per atom above another structure of this formula, one from OQMD in space group P4/mmm."]}, "run_times": {"this_property": ["r²SCAN single point with independent-particle optics (4 atoms, 1,024 k-points, 66 bands, k·p interpolation between the k-points): 19 s on 4 vCPUs (AMD EPYC)."]}}